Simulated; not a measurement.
{"step": "HCOOH* → COOH* + H*", "face": "Ru(10-11)", "about": "Part of a network of reactions for the thermal atomic layer deposition of Ru on itself. The slab was cut from the crystal at rev-vdW-DF2's lattice (a = 2.711, c = 4.276 Å), and is 6.5 Å thick, with its lowest 50% of atoms held. In rev-vdW-DF2 its surface energy is 10% above that of the lowest face that was tried, (0001). In rev-vdW-DF2's tests of this slab with Cl, CO and an adatom, a finer k-mesh than the energies' moved an energy of adsorption by up to 0.02 eV (1.0%), a wider cell (where the site was the same) by 0.008 eV (0.4%), and more held layers by 0.09 eV (4.8%), where the percentages are of those energies' mean size.", "method": "Plane-wave PAW DFT in our DFT code. rev-vdW-DF2 made the structures and vibrations, from starts that learned potentials proposed, and r²SCAN+rVV10, optB88-vdW and RPBE are single points on those structures. optB88-vdW is close kin to rev-vdW-DF2, so their agreement shows little, and RPBE has no dispersion, so it binds large fragments too weakly. A star marks what is adsorbed. Each fragment is alone in its cell on a clean face, where a film that grows is crowded and rough. Energies are electronic, with no zero-point energy unless they say so. The slab is Ru56, with its lowest 28 atoms held, in a cell of 0.93 nm² by 22.5 Å, with a dipole correction. Its k-mesh is 2×2 shifted for structures and 3×3 for energies, which are extrapolated from a Gaussian smearing of 0.2 eV. Each energy had a search for lower electronic states. rev-vdW-DF2's also tested for a magnet, and the other methods have spin only where it found one. Wavenumbers are with the slab held still, so by the reduced mass the stretch of a bond to one of its atoms is too low, by up to about half where that atom is much the lighter. Reactants and products are each at their lowest found, and apart, from runs that aren't among those timed here. Free molecules and solids were relaxed in rev-vdW-DF2 too, in cells and meshes of their own, and each method has one cutoff for them and the slab. Atoms count as bonded within 1.22 times the sum of their covalent radii plus 0.1 Å, and hollows of different stacking aren't told apart.", "search": "The learned potential PET-MAD began 18 scans and 40 guesses with the bonds half made, and refined the lowest, which it also tried at 24 other places. Another learned potential climbed from 32 copies of the lowest tops. DFT tried 3 of the lowest paths, and a lower one may exist. Moves between sites and conformers are taken to be faster than the step. One calculator jumped between all these structures, which is the likely cause of any warning on its trajectory's energy.", "known_errors": ["Against 15 barriers of small molecules on Ru, Rh, Ir and NiAl, derived from measurements (three are those of functionals that match molecular beams, one of them RPBE), the mean absolute error was 0.41 eV (46% of the mean size) in rev-vdW-DF2, 0.50 (55%) in r²SCAN+rVV10, 0.35 (39%) in optB88-vdW and 0.16 (18%) in RPBE. On average rev-vdW-DF2 put the 7 from the gas 0.56 eV (77%) too low, the 5 splittings on the surface 0.29 eV (31%) too low and the 3 recombinations 0.28 eV (22%) too high. In rev-vdW-DF2, 29 differences between them of over 0.2 eV (0.87 on average) were 58% off, and 86% had the right sign. So rev-vdW-DF2 missed our pass mark (0.2 eV and 25%, with differences under 50% off and 85% right in sign). RPBE met it. Trends between faces are barely tested. No measured case had a halogen, a precursor or a large ligand, or was on Mo or a silicide.", "A random 162 steps were searched again on PET-MAD alone, about three times as hard and from another seed. In rev-vdW-DF2 its top was over 0.1 eV lower (about 14% of a typical barrier) in 24, and that much higher in 11. Only 10 of the lower ones were converged saddles that lead to the products, and those were at most 0.5 eV lower.", "As a test of the program alone, VASP made r²SCAN+rVV10 single points on the same structures for 1099 steps of smaller fragments without spin. Its barriers differed from our DFT code's by a mean 0.004 eV (0.6% of their mean size), and by at most 0.03."], "outcome": "The top is a saddle that was converged on DFT's forces, with a negative curvature along its mode. DFT relaxations from its two sides gave the structures before and after it. Those could stop at 0.05 eV/Å, so either may be a shelf and no true minimum.", "top_above_the_reactants_eV": {"rev-vdW-DF2": 0.09, "r²SCAN+rVV10": 0.06, "optB88-vdW": 0.17, "RPBE": 0.04, "range": "0.13 eV, of values near zero (0.11 eV without RPBE)"}, "top_above_the_free_molecule_eV": {"rev-vdW-DF2": -0.99, "r²SCAN+rVV10": -1.3, "optB88-vdW": -0.89, "RPBE": 0.03, "range": "1.33 eV, 166% of their mean size (0.41 eV without RPBE)", "signs": "too near zero to tell"}, "reaction_energy_eV": {"rev-vdW-DF2": -0.79, "r²SCAN+rVV10": -0.85, "optB88-vdW": -0.7, "RPBE": -0.85, "range": "0.15 eV, 19% of their mean size (0.15 eV without RPBE)", "signs": "agree"}, "rates": {"about": "By transition-state theory, at kT/h over the highest in free energy of the top and the two sides, with no tunnelling, diffusion or count of equivalent paths. Where two fragments meet, a constant is per site, and is to be multiplied by both coverages. The adsorbate's atoms vibrate harmonically on a rigid slab, with imaginary modes and those under 50 cm⁻¹ raised to that, which understates the entropy of what is loosely bound.", "°C": [200, 300, 400], "forward": {"rev-vdW-DF2_zero_point_change_to_the_top_eV": -0.12, "rev-vdW-DF2_prefactor_over_the_top_at_300_°C_per_s": "1.2e+13", "log10_rate_constant_per_s": {"rev-vdW-DF2": [13.0, 13.1, 13.1], "r²SCAN+rVV10": [13.0, 13.1, 13.1], "optB88-vdW": [12.5, 12.7, 12.8], "RPBE": [13.0, 13.1, 13.1], "range": [0.5, 0.4, 0.3], "range_without_RPBE": [0.5, 0.4, 0.3]}}, "backward": {"rev-vdW-DF2_zero_point_change_to_the_top_eV": 0.01, "rev-vdW-DF2_prefactor_over_the_top_at_300_°C_per_s": "5.9e+12", "log10_rate_constant_per_s": {"rev-vdW-DF2": [2.9, 4.6, 5.9], "r²SCAN+rVV10": [2.2, 4.1, 5.4], "optB88-vdW": [3.4, 5.0, 6.2], "RPBE": [2.3, 4.1, 5.5], "range": [1.2, 0.9, 0.8], "range_without_RPBE": [1.2, 0.9, 0.8]}}, "from_the_gas": {"about": "Of an ideal gas that is trapped at every collision, and then either leaves or takes this step, on 15 sites a nm².", "collisions_per_site_and_s_at_10_Pa": [12000.0, 11000.0, 10000.0], "log10_chance_per_collision": {"rev-vdW-DF2": [0.0, 0.0, 0.0], "r²SCAN+rVV10": [0.0, 0.0, 0.0], "optB88-vdW": [0.0, 0.0, 0.0], "RPBE": [-5.3, -5.1, -5.0], "range": [5.3, 5.1, 5.0], "range_without_RPBE": [0.0, 0.0, 0.0]}}}, "in_rev-vdW-DF2": {"apart": {"HCOOH*": "O to 2 Ru; C to 1 Ru; O to 1 Ru", "H*": "H to 3 Ru", "COOH*": "O to 2 Ru; C to 2 Ru"}, "along_the_path": {"before": {"eV_against_the_top_on_the_structures_mesh": -0.03, "parting_C2–H3_Å": 1.14, "bonded": "O to 2 Ru; C to 2 Ru; O to 1 Ru"}, "top": {"eV_against_the_top_on_the_structures_mesh": 0.0, "parting_C2–H3_Å": 1.34, "bonded": "O to 2 Ru; C to 2 Ru; H to 1 Ru"}, "after": {"eV_against_the_top_on_the_structures_mesh": -0.83, "parting_C2–H3_Å": 2.77, "bonded": "O to 2 Ru; C to 2 Ru; H to 3 Ru"}}, "at_the_top": {"bonds_to_the_slab_Å": {"O1–Ru(s)": [2.14, 2.17], "C2–Ru(s)": [2.13, 2.18], "H3–Ru(s)": [1.73]}, "own_bonds_Å": {"O1–C2": 1.36, "C2–H3": 1.34, "C2–O4": 1.4, "O4–H5": 0.98}, "bader_charge_e": -0.67, "bader_charges_e": {"O1": -1.03, "C2": 0.82, "H3": -0.01, "O4": -1.02, "H5": 0.57}, "work_function_eV": {"clean": 5.2, "with_it": 4.79}, "d_band_centre_of_the_bonded_atoms_when_clean_eV": -1.38, "largest_move_of_a_slab_atom_Å": 0.08, "wavenumbers_cm-1": "182i 121 195 276 297 336 417 542 808 841 929 1034 1237 1740 3557", "structure_Å": "O1 0.00 0.00 1.47; C2 -0.04 1.36 1.38; H3 1.22 1.81 1.48; O4 -0.59 1.97 2.52; H5 -1.06 1.26 3.02; Ru(s) 1.19 -0.57 -0.26; Ru(s) -1.52 -0.57 0.07; Ru(s) 1.20 2.16 -0.21; Ru(s) -1.48 2.20 0.06"}}, "notes": ["No barrier was sought between the gas and its adsorbed state."], "run_times": ["a search for a fragment's poses with the learned potential PET-MAD (61 atoms): 352 s on 16 vCPUs (AMD EPYC).", "a search for a step's saddles with the learned potential PET-MAD (61 atoms): 936 s on 16 vCPUs (Intel Xeon).", "rev-vdW-DF2 search for a saddle and its ends in our DFT code, with the learned potential PET-MAD choosing the steps (61 atoms): 613 s on 16 vCPUs (AMD EPYC).", "rev-vdW-DF2 relaxation of a slab in our DFT code (56 atoms): 27 s on 16 vCPUs (AMD EPYC).", "rev-vdW-DF2 single point on a slab in our DFT code, with a search for lower electronic states, 3 runs (56 to 61 atoms): 19 to 274 s each on 16 vCPUs (AMD EPYC, Intel Xeon).", "r²SCAN+rVV10 single point on a slab in our DFT code, with a search for lower electronic states, 2 runs (56 to 61 atoms): 134 to 366 s each on 16 vCPUs (AMD EPYC, Intel Xeon).", "optB88-vdW single point on a slab in our DFT code, with a search for lower electronic states, 2 runs (56 to 61 atoms): 45 to 49 s each on 16 vCPUs (AMD EPYC).", "RPBE single point on a slab in our DFT code, with a search for lower electronic states, 2 runs (56 to 61 atoms): 32 to 65 s each on 16 vCPUs (AMD EPYC, Intel Xeon).", "searches for saddles and their ends with a learned potential, and not DFT (61 atoms): 17 s on one shared H100.", "rev-vdW-DF2 force constants of an adsorbate by finite differences in our DFT code (61 atoms): 928 s on 16 vCPUs (Intel Xeon)."]}